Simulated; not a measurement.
{"formula": "CeCrS3", "space_group": "Pnma", "property": "effective masses", "method": {"name": "r²SCAN without spin–orbit coupling or phonons, as the bare bands' conductivity masses, averaged over each edge's carriers at 300 K", "program": "The DFT code and BoltzTraP2 26.3.1"}, "notes": ["A carrier's mass is the harmonic mean over directions.", "The distance to the next band is the least at one k-point, among the states within 0.1 eV of the edge.", "The masses are averaged over magnetic domains.", "A density-of-states mass is that of one band with both spins which would hold as many carriers.", "The moments are held in their order, which a real crystal may have lost at 300 K. Another order, even of nearly the same energy, can halve or double a heavy mass.", "Values are capped at 50 mₑ. A heavier mass is only rough, and the interpolation's noise can make it far too light.", "The remaining notes are on the crystal's structure and ground state.", "The measured crystal that matches it was made under high pressure, and may be only metastable at normal pressure.", "r²SCAN leaves the 4f electron of trivalent Ce at the Fermi level, which can make an insulator a metal. A partly filled 4f shell has several states in r²SCAN, and a calculation can end in one that is up to 0.1 eV per atom above the lowest.", "Beside the open 4f shell of trivalent Ce, Eu or Yb, the gap in r²SCAN usually opens at the 4f levels, and was 4 to 8 times too narrow in our tests on five oxides.", "r²SCAN can choose the wrong magnetic order, or give one to a crystal that really has none."], "caution": "Some of these results are doubtful; see the notes after them.", "structure": {"cell": {"a": 7.835, "b": 3.785, "c": 13.116}, "sites": [["Ce", "4c", 0.0868, 0.25, 0.1716], ["Cr", "4c", 0.3417, 0.25, 0.9475], ["S", "4c", 0.1963, 0.25, 0.7881], ["S", "4c", 0.3367, 0.25, 0.506], ["S", "4c", 0.4852, 0.25, 0.1073]], "relaxed_in": "r²SCAN", "starting_structure": "a measured one from the Crystallography Open Database"}, "values": {"electron_mass_mₑ": 0.58, "electron_masses_by_direction_mₑ": {"along b": 0.33, "along a": 0.83, "along c": 1.0}, "electron_density_of_states_mass_mₑ": 0.41, "effective_density_of_conduction_states_at_300_K_per_cm3": 6.5e+18, "conduction_bottom_at": "Γ", "distance_to_the_next_conduction_band_of_its_spin_eV": 0.29, "distance_to_the_conduction_bottom_of_the_other_spin_eV": 0.08, "hole_mass_mₑ": 6.6, "hole_masses_by_direction_mₑ": {"along b": 2.3, "along a": "over 50", "along c": "over 50"}, "hole_density_of_states_mass_mₑ": 7.2, "effective_density_of_valence_states_at_300_K_per_cm3": 4.8e+20, "valence_top_at": "Γ", "distance_to_the_next_valence_band_of_its_spin_eV": 0.0, "distance_to_the_valence_top_of_the_other_spin_eV": 0.02}, "ground_state": {"method": "r²SCAN", "program": "dft", "energy_above_hull_meV_per_atom": 0, "magnetic_order": "ferrimagnetic", "kind_of_order_is_decided_in_this_method": false}, "notes_on_the_results": {"notes": ["Holes, whose edge lies at Γ: 2.29 mₑ along b, 91 along a and 190 along c, with a harmonic mean of 6.63. Their density-of-states mass, that of one band with both spins which would hold as many carriers as all their valleys do, is 7.16 mₑ. At the edge's own wavevector, the next band of its spin lies 0.01 eV lower. Among the states within 0.1 eV of the edge, that vertical distance falls to zero. The other spin's edge lies about 0.02 eV lower.", "The gap of these bands, 0.27 eV, is well under HSE06's, 0.97, but HSE06 can overstate the gaps of such compounds, so either may be the nearer.", "The real crystal may be a metal, without these band edges.", "The conduction band may be cerium's 4f, which r²SCAN misplaces.", "The remaining notes are on the crystal's structure and ground state.", "The magnetic order is undecided, since the lowest states are too close to rank with confidence.", "Relaxing the crystal in its magnetic order failed or led to another order, so its structure is not its own minimum.", "A distortion to a lower symmetry shifts atoms by up to 0.02 Å, which is averaged out in the structure that is given."], "on_the_method": {"known_error": "We have no test on magnets or on bands as narrow as its holes', whose masses depend strongly on the functional, and whose real carriers often hop as small polarons."}}, "run_times": {"this_property": ["r²SCAN single point with band energies, with its SCF unconverged, 7 runs (20 atoms, 112 k-points, spin-polarised): from 7.7 min (bands at 154 k-points) to 11 min (bands at 1 k-point) on 16 vCPUs (AMD EPYC), summing to 67 min.", "r²SCAN single point with band energies, 7 runs (20 atoms, 112 k-points, spin-polarised): from 17 min (bands at 259 k-points) to 23 min (bands at 134 k-points) on 16 vCPUs (AMD EPYC), summing to 2.2 h.", "BoltzTraP2, band interpolation and Boltzmann transport (20 atoms, 13 bands, 587 irreducible k-points): 37 s on 4 vCPUs (AMD EPYC).", "Together these used 53 vCPU-hours."]}}